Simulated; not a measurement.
{"title": "Next cycle's ligand exchange, on α-cristobalite SiO₂(101) with 4.9 single silanols per nm²: first ZnMe₂ binds at O–H and loses Me as CH₄; then H₂O replaces the grafted group's Me with OH, releasing CH₄; and in this step HfCl₄ binds at the grafted group's O–H and loses Cl as HCl", "sort": "next cycle's ligand exchange", "process": "Steps of this sort occur in a precursor's half-cycle of atomic layer deposition. These molecules and this surface are one of many combinations that were calculated for comparison, and need not be a working process.", "equation": "Zn–O–H* + HfCl₄ → Zn–O–HfCl₃* + HCl", "notation": "A star marks what is bound to the surface. The atoms before a grafted atom count the surface's hydrogens that its ligands have taken, and it may be bonded to more. Me is methyl.", "surface": "α-cristobalite SiO₂(101) with 4.9 single silanols per nm², carrying the product of O–H* + ZnMe₂ → O–ZnMe* + CH₄, and then of O–ZnMe* + H₂O → O–Zn(OH)* + CH₄. Its Zn atom is bonded to one O and one OH of the face's own", "molecules": ["ZnMe₂, dimethylzinc", "H₂O, water", "HfCl₄, hafnium tetrachloride", "HCl, hydrogen chloride"], "series": [{"series": "on α-cristobalite SiO₂(101) with 4.9 single silanols per nm²: first ZnMe₂ binds at O–H and loses Me as CH₄; then H₂O replaces the grafted group's Me with OH, releasing CH₄; and in this step MCl₄ binds at the grafted group's O–H and loses Cl as HCl", "what_changes": "the central atom M", "here": "Hf"}, {"series": "on α-cristobalite SiO₂(101) with 4.9 single silanols per nm²: first ZnMe₂ binds at O–H and loses Me as CH₄; then H₂O replaces the grafted group's Me with OH, releasing CH₄; and in this step HfL₄ binds at the grafted group's O–H and loses L as HL", "what_changes": "the ligand L", "here": "Cl"}, {"series": "on α-cristobalite SiO₂(101) with 4.9 single silanols per nm², at a grafted M–OH: HfCl₄ binds at O–H and loses Cl as HCl", "what_changes": "the hydroxide or amide that is grafted beneath", "here": "Zn(OH)"}], "method": {"slab": "The slab was cut from the bulk crystal, with two sheets of tetrahedra. Its lowest layers are held at the bulk's places, and their cut bonds are capped with H. Its top was annealed with the learned potential PET-MAD-S 1.6, and r²SCAN+rVV10 then chose among several forms. The cell has r²SCAN+rVV10's own lattice constants. For this record DFT relaxed all but the 40 held atoms of the slab's 114 (ZnSi₃₂H₁₆O₆₅), in a periodic cell of 12.86 by 12.86 Å at 99° (1.63 nm²) that is 27.5 Å high.", "dft": "Plane-wave PAW DFT in our DFT code, with a cutoff of 540 eV (around which the plane waves fade out), the Γ point alone, Gaussian smearing of 0.01 eV and a dipole correction. Each gas is one molecule in a box, at the same cutoff. Structures were converged on r²SCAN+rVV10's own forces, to 0.03 eV/Å unless a doubt says otherwise, by our optimiser, in which a learned potential only chooses the next point. Each energy is then a single point with a search for lower electronic states, magnetic ones included. The values in HSE06-D3(BJ), rev-vdW-DF2, RPBE and ωB97M-V are such single points on r²SCAN+rVV10's structures, and not those methods' own minima or saddles. RPBE has no dispersion term, so can put a state that dispersion binds, as it does a large adsorbed molecule, far too high.", "search": "Paths were searched with the potential PET-MAD (PET-MAD-S 1.6, learned from r²SCAN without spin), with D3(BJ) added. From 2 choices of reacting atoms it relaxed 217 poses with the bonds half made, tried to climb from 38 of them to saddles, and drove the bonds from 20 other starts, and found 40 paths, repeats included. A second learned potential made 151 further searches for saddles and relaxed 200 poses of the adsorbed gas. 5 of the lowest paths were then tried in DFT. The record gives one that runs downhill from the gas if there is one, and otherwise the lowest, preferring those without side reactions. Each saddle has a negative curvature in DFT, and was followed down on both sides. A lower path, or another reaction altogether, may exist. Any barrier between the gas and the path's start wasn't searched for in DFT.", "zero_point_terms": "They are harmonic, from the vibrations of 8 atoms at and around the reacting bonds, with all the others held. Each is for r²SCAN+rVV10's own states, and needn't suit a method whose value is between others.", "warnings": "The optimiser's points go through the program's interface for dynamics, which can warn of a trajectory's energy whenever the search jumps to an unrelated structure. A real change of electronic state at a given structure shows against its single point, and is then listed as a doubt."}, "known_errors": ["This sort of step missed our check against measurements. Against 4 measured apparent activation energies, of silanes with silica's OH and of water with Al–CH₃, with zero-point terms added, r²SCAN+rVV10 was off by 0.27 eV on average (31% of their mean size), and too low in 2. On the same structures the error was 0.26 eV (30%) in HSE06-D3(BJ), 0.28 eV (33%) in rev-vdW-DF2, 0.48 eV (56%) in RPBE. Of 5 differences over 0.3 eV between those cases, r²SCAN+rVV10 had the right sign in 3, and was off by 0.45 eV (55%) on average. One reference was measured in supercritical CO₂, and one is our slope through two measured rates. No barrier of a metal precursor, or on a nitride, was checked. As a rough test of energies, one molecule's ligand exchanges in r²SCAN+rVV10 released this share of a whole cycle's measured heat, which includes the film's condensation: 72% for Al₂O₃.", "In 97 random steps of this kind, searched with one potential, a second search with twice the tries found a path more than 0.1 eV lower, or one with no barrier, in 16, where barriers averaged 0.9 eV. Three slower ones hadn't ended, and neither search can find a mechanism that wasn't among its routes.", "On our structures, mostly of non-metals, VASP's single points repeated 133 of r²SCAN+rVV10's barriers to 0.008 eV on average (1% of their mean size), and 159 reaction energies to 0.012 eV (1%). A finer k-mesh moved such values by under 0.01 eV on average (under 1%), and by 0.17 eV at most.", "Energies are electronic ones, extrapolated to no smearing, with no zero-point, thermal or entropy terms and no spin–orbit coupling. They hold for this slab and coverage, and the slab's size wasn't varied for this case."], "doubts": ["Some of these results are doubtful; see the notes after them."], "reacting_bonds": {"site_and_mechanism": "at an OH bonded to one Zn, with that group's own hydrogen", "bonds_to_form": ["H114–Cl117", "Hf115–O113"], "bonds_to_break": ["O113–H114"], "bonds_free_to_break_or_stay": ["Hf115–Cl117"]}, "outcome": "One saddle was found on the path. The path's largest rise is from the adsorbed complex to the products apart.", "values": [{"quantity": "barrier", "definition": "The energy of the saddle less that of the adsorbed complex. The path itself starts 0.08 eV above the latter, and no barrier between those two was calculated.", "eV": {"r²SCAN+rVV10": 1.34, "HSE06-D3(BJ)": 1.39, "rev-vdW-DF2": 1.24, "RPBE": 1.23, "ωB97M-V": 1.52}, "agreement": "The slab's 4 methods with dispersion span 0.28 eV, or 21% of r²SCAN+rVV10's value.", "zero_point_term_to_add_eV": {"r²SCAN+rVV10": -0.14}}, {"quantity": "saddle's energy from the gas", "definition": "The energy of the saddle less that of the reactants apart. It's negative where the saddle lies below the gas's level.", "eV": {"r²SCAN+rVV10": -0.63, "HSE06-D3(BJ)": -0.69, "rev-vdW-DF2": -0.44, "RPBE": 0.26, "ωB97M-V": -0.52}, "agreement": "The slab's 4 methods with dispersion agree on the sign, and span 0.25 eV, or 40% of r²SCAN+rVV10's value. RPBE, without dispersion, has the opposite sign to r²SCAN+rVV10.", "zero_point_term_to_add_eV": {"r²SCAN+rVV10": -0.12}}, {"quantity": "reverse barrier", "definition": "The energy of the saddle less that of the path's end.", "eV": {"r²SCAN+rVV10": 0.05, "HSE06-D3(BJ)": 0.07, "rev-vdW-DF2": 0.08, "RPBE": 0.14, "ωB97M-V": 0.15}, "agreement": "The slab's 4 methods with dispersion span 0.10 eV.", "zero_point_term_to_add_eV": {"r²SCAN+rVV10": -0.04}}, {"quantity": "largest rise", "definition": "Each method's own largest rise from one state to a later one, between the reactants and the products, among the states that it calculated. In r²SCAN+rVV10 it's from the adsorbed complex to the products apart.", "eV": {"r²SCAN+rVV10": 1.63, "HSE06-D3(BJ)": 1.65, "rev-vdW-DF2": 1.46, "RPBE": 1.23, "ωB97M-V": 1.62}, "agreement": "The slab's 4 methods with dispersion span 0.19 eV, or 12% of r²SCAN+rVV10's value.", "zero_point_term_to_add_eV": {"r²SCAN+rVV10": -0.15}}, {"quantity": "adsorption energy", "definition": "The energy of the adsorbed complex less that of the reactants apart. It's negative where the gas binds, before it reacts. Only places near the reacting sites were searched.", "eV": {"r²SCAN+rVV10": -1.97, "HSE06-D3(BJ)": -2.08, "rev-vdW-DF2": -1.68, "RPBE": -0.97, "ωB97M-V": -2.04}, "agreement": "The slab's 4 methods with dispersion agree on the sign, and span 0.40 eV, or 20% of r²SCAN+rVV10's value. RPBE, without dispersion, has the same sign as r²SCAN+rVV10.", "zero_point_term_to_add_eV": {"r²SCAN+rVV10": 0.03}}, {"quantity": "reaction energy", "definition": "The energy of the products apart less that of the reactants apart. It's negative where the step releases energy. The surface after was relaxed from this path's end, and may not be in its lowest form.", "eV": {"r²SCAN+rVV10": -0.34, "HSE06-D3(BJ)": -0.43, "rev-vdW-DF2": -0.22, "RPBE": 0.16, "ωB97M-V": -0.43}, "agreement": "The slab's 4 methods with dispersion agree on the sign, and span 0.21 eV, or 62% of r²SCAN+rVV10's value. RPBE, without dispersion, has the opposite sign to r²SCAN+rVV10.", "zero_point_term_to_add_eV": {"r²SCAN+rVV10": -0.12}}, {"quantity": "reaction energy to the lowest product found", "definition": "The same equation's energy, to the lowest product of a separate search over sites and conformers, which a learned potential proposed and DFT relaxed. No path to that product was calculated. This case's series take this value. Its route or site, before it relaxed: at an OH on Zn, with the proton of a neighbour, an OH bonded to one Si, with the protons on and beside the graft free to move. In it O104 is bonded to H108 and Si81; O105 is bonded to Si82, Hf115 and Zn112; H108 is bonded to O104; O113 is bonded to H114, Zn112 and Hf115; H114 is bonded to O113; Hf115 is bonded to O105, O113, Cl119, Cl118 and Cl116.", "eV": {"r²SCAN+rVV10": -1.11, "HSE06-D3(BJ)": -1.16, "rev-vdW-DF2": -0.85, "RPBE": -0.27, "ωB97M-V": -1.25}, "agreement": "The slab's 4 methods with dispersion agree on the sign, and span 0.40 eV, or 36% of r²SCAN+rVV10's value. RPBE, without dispersion, has the same sign as r²SCAN+rVV10."}, {"quantity": "reaction energy before anything leaves", "definition": "The energy of the path's end less that of the reactants apart.", "eV": {"r²SCAN+rVV10": -0.68, "HSE06-D3(BJ)": -0.76, "rev-vdW-DF2": -0.52, "RPBE": 0.13, "ωB97M-V": -0.67}, "agreement": "The slab's 4 methods with dispersion agree on the sign, and span 0.24 eV, or 35% of r²SCAN+rVV10's value. RPBE, without dispersion, has the opposite sign to r²SCAN+rVV10.", "zero_point_term_to_add_eV": {"r²SCAN+rVV10": -0.07}}, {"quantity": "desorption energy of what leaves", "definition": "The energy of the products apart less that of the path's end. It includes the surface's relaxation afterwards, and no barrier to it was searched for.", "eV": {"r²SCAN+rVV10": 0.34, "HSE06-D3(BJ)": 0.32, "rev-vdW-DF2": 0.3, "RPBE": 0.04, "ωB97M-V": 0.24}, "agreement": "The slab's 4 methods with dispersion agree on the sign, and span 0.10 eV, or 29% of r²SCAN+rVV10's value. RPBE, without dispersion, has the same sign as r²SCAN+rVV10.", "zero_point_term_to_add_eV": {"r²SCAN+rVV10": -0.05}}], "rate_constants": {"about": "log₁₀ of rates in s⁻¹ over one saddle at one site, by harmonic transition-state theory. Each takes its method's energies, and r²SCAN+rVV10's quantum vibrations of the atoms that the zero-point terms cover, with those under 50 cm⁻¹ raised to that. The spread is that of the methods with dispersion. It isn't the whole error, since tunnelling, other paths, anharmonic motion and the other atoms' entropy are left out. None is given where a barrier is too low for the theory, or from a molecule that the method binds by under 3kT. They haven't been checked against measurements, and aren't rates of growth or etching.", "tables": [{"of": "From the adsorbed complex over the saddle. The molecule can desorb instead, so this doesn't rank gases by how readily they react. The products lie above this saddle, so the whole step can be far slower.", "rates": [{"celsius": 100, "log10_per_second": {"r²SCAN+rVV10": -3.1, "HSE06-D3(BJ)": -3.7, "rev-vdW-DF2": -1.7, "RPBE": -1.6, "ωB97M-V": -5.5}, "spread_in_decades": 3.8}, {"celsius": 200, "log10_per_second": {"r²SCAN+rVV10": 0.4, "HSE06-D3(BJ)": -0.1, "rev-vdW-DF2": 1.5, "RPBE": 1.6, "ωB97M-V": -1.5}, "spread_in_decades": 3.0}, {"celsius": 300, "log10_per_second": {"r²SCAN+rVV10": 2.7, "HSE06-D3(BJ)": 2.3, "rev-vdW-DF2": 3.6, "RPBE": 3.7, "ωB97M-V": 1.1}, "spread_in_decades": 2.5}, {"celsius": 400, "log10_per_second": {"r²SCAN+rVV10": 4.3, "HSE06-D3(BJ)": 3.9, "rev-vdW-DF2": 5.0, "RPBE": 5.1, "ωB97M-V": 2.9}, "spread_in_decades": 2.1}]}, {"of": "Backwards from the path's end over the saddle. The molecule can desorb instead, so this doesn't rank gases by how readily they react.", "rates": [{"celsius": 100, "log10_per_second": {"r²SCAN+rVV10": null, "HSE06-D3(BJ)": null, "rev-vdW-DF2": 11.6, "RPBE": null, "ωB97M-V": 10.7}}, {"celsius": 200, "log10_per_second": {"r²SCAN+rVV10": null, "HSE06-D3(BJ)": null, "rev-vdW-DF2": 11.7, "RPBE": null, "ωB97M-V": 11.0}}, {"celsius": 300, "log10_per_second": {"r²SCAN+rVV10": null, "HSE06-D3(BJ)": null, "rev-vdW-DF2": 11.8, "RPBE": null, "ωB97M-V": 11.2}}, {"celsius": 400, "log10_per_second": {"r²SCAN+rVV10": null, "HSE06-D3(BJ)": null, "rev-vdW-DF2": 11.8, "RPBE": null, "ωB97M-V": 11.4}}]}]}, "notes": ["In the search for the lowest product the protons around the graft could move. So its bridging O usually keeps an H, with a neighbouring group having lost one instead, and the graft can gain a further bond to the surface. The equation shows neither."], "states": {"about": "All of these are r²SCAN+rVV10's, unless a key names another method. An atom's number is its place in the cell, and a bonded neighbour is any atom within about 1.3 times the sum of the covalent radii, which at a saddle can be a mere contact. Energies count from the surface before the step, with any arriving gas far away. An imaginary wavenumber is from DFT's curvature along a direction that the optimiser's model gave, so its size is a lower limit. Stiff vibrations are the harmonic ones above 1300 cm⁻¹, of the atoms around the reacting bonds alone. A slab's gap and edges are those of the whole thin slab at its k-points, surface states and underside included, so they aren't the material's own. Where a molecule has no bound empty level, its LUMO is a state of its box. The dipole is the whole cell's, and is positive where its positive end is on top.", "in_order": [{"state": "the surface before the step", "is": "a minimum", "lengths_Å": {"O113–H114": 0.96}, "stiff_vibrations_per_cm": [3856], "bonded_neighbours_Å": {"O113": "H114 0.96, Zn112 1.80", "H114": "O113 0.96"}, "bader_charges_e": {"O113": -1.2, "H114": 0.57}, "gap_eV": {"r²SCAN+rVV10": 5.62, "HSE06-D3(BJ)": 6.76}, "band_edges_from_the_vacuum_eV": {"r²SCAN+rVV10": {"highest_filled": -7.45, "lowest_empty": -1.83}, "HSE06-D3(BJ)": {"highest_filled": -8.38, "lowest_empty": -1.62}}, "dipole_e_Å": -0.07}, {"state": "the arriving gas", "is": "a molecule of HfCl₄", "lengths_Å": {"Hf115–Cl117": 2.3}, "bonded_neighbours_Å": {"Hf115": "Cl117 2.30, Cl116 2.30, Cl118 2.30, Cl119 2.30", "Cl117": "Hf115 2.30"}, "bader_charges_e": {"Hf115": 2.39, "Cl117": -0.6}, "homo_lumo_gap_eV": {"r²SCAN+rVV10": 5.88, "HSE06-D3(BJ)": 6.82}}, {"state": "the adsorbed complex", "is": "a minimum off the path, the lowest that was found with the gas whole, which may lie at another site", "energy_eV": -1.97, "lengths_Å": {"Hf115–Cl117": 2.64, "Hf115–O113": 1.97, "Cl117–Zn112": 2.28}, "stiff_vibrations_per_cm": [3193], "bonded_neighbours_Å": {"Zn112": "O98 1.82, O113 2.01, O104 2.12, Cl117 2.28", "O113": "H114 0.99, Hf115 1.97, Zn112 2.01", "Hf115": "O113 1.97, Cl116 2.31, Cl119 2.37, Cl118 2.38, Cl117 2.64", "Cl117": "Zn112 2.28, Hf115 2.64"}, "bader_charges_e": {"Zn112": 1.35, "O113": -1.3, "Hf115": 2.51, "Cl117": -0.65, "sum over the atoms from the gas": -0.05}, "gap_eV": {"r²SCAN+rVV10": 4.9, "HSE06-D3(BJ)": 6.12}, "dipole_e_Å": -0.36, "other_bonds_since_the_reactants": "Zn112–Cl117 formed"}, {"state": "the path's start", "is": "a minimum", "energy_eV": -1.9, "lengths_Å": {"H114–Cl117": 2.93, "Hf115–O113": 2.1, "O113–H114": 0.96, "Hf115–Cl117": 2.39}, "other_bonds_since_the_reactants": "O105–Hf115 and Zn112–Cl116 formed"}, {"state": "the saddle", "is": "a saddle", "energy_eV": -0.63, "lengths_Å": {"H114–Cl117": 1.54, "Hf115–O113": 1.92, "O113–H114": 1.23, "Hf115–Cl117": 3.62}, "angles_deg": {"O113–H114–Cl117": 170, "Hf115–Cl117–H114": 34, "H114–O113–Hf115": 102, "Cl117–Hf115–O113": 49}, "imaginary_wavenumber_per_cm": 193, "bonded_neighbours_Å": {"O113": "H114 1.23, Zn112 1.90, Hf115 1.92", "H114": "O113 1.23, Cl117 1.54", "Hf115": "O113 1.92, Cl118 2.30, Cl116 2.31, Cl119 2.34", "Cl117": "H114 1.54"}, "bader_charges_e": {"O113": -1.23, "H114": 0.52, "Hf115": 2.46, "Cl117": -0.62}, "gap_eV": {"r²SCAN+rVV10": 4.91, "HSE06-D3(BJ)": 5.9}, "dipole_e_Å": -0.39, "other_bonds_since_the_reactants": "O105–Zn112 formed"}, {"state": "the path's end", "is": "a minimum", "energy_eV": -0.68, "lengths_Å": {"H114–Cl117": 1.33, "Hf115–O113": 1.87, "O113–H114": 1.68, "Hf115–Cl117": 3.96}, "stiff_vibrations_per_cm": [2214], "bonded_neighbours_Å": {"O113": "Zn112 1.85, Hf115 1.87", "H114": "Cl117 1.33", "Hf115": "O113 1.87, Cl118 2.32, Cl116 2.33, Cl119 2.35", "Cl117": "H114 1.33"}, "bader_charges_e": {"O113": -1.22, "H114": 0.39, "Hf115": 2.45, "Cl117": -0.43}, "gap_eV": {"r²SCAN+rVV10": 5.35, "HSE06-D3(BJ)": 6.58}, "dipole_e_Å": -0.32, "other_bonds_since_the_reactants": "O105–Zn112 formed"}, {"state": "the surface after the step", "is": "a minimum", "lengths_Å": {"Hf115–O113": 1.84}, "bonded_neighbours_Å": {"O113": "Zn112 1.82, Hf115 1.84", "Hf115": "O113 1.84, Cl118 2.33, Cl116 2.34, Cl119 2.36"}, "bader_charges_e": {"O113": -1.21, "Hf115": 2.45}, "gap_eV": {"r²SCAN+rVV10": 5.52, "HSE06-D3(BJ)": 6.74}, "band_edges_from_the_vacuum_eV": {"r²SCAN+rVV10": {"highest_filled": -7.87, "lowest_empty": -2.34}, "HSE06-D3(BJ)": {"highest_filled": -8.75, "lowest_empty": -2.01}}, "dipole_e_Å": -0.25}, {"state": "the leaving gas", "is": "a molecule of HCl", "lengths_Å": {"H114–Cl117": 1.28}, "stiff_vibrations_per_cm": [2970], "bonded_neighbours_Å": {"H114": "Cl117 1.28", "Cl117": "H114 1.28"}, "bader_charges_e": {"H114": 0.29, "Cl117": -0.29}, "homo_lumo_gap_eV": {"r²SCAN+rVV10": 7.77, "HSE06-D3(BJ)": 8.29}}]}, "structures": {"about": "Positions in Å of the reacting groups and the atoms that hold them, with the vacuum along +z. The slab is periodic in its plane, so two bonded atoms may be printed a cell apart. The minima and saddles are r²SCAN+rVV10's.", "the path's start": "O105 0.96 14.77 14.21; Zn112 2.72 12.38 14.72; O113 1.71 12.89 16.32; H114 0.91 12.38 16.48; Hf115 1.68 14.98 16.47; Cl116 3.84 14.42 15.23; Cl117 -0.68 14.83 16.84; Cl118 2.51 15.13 18.63; Cl119 1.81 17.29 15.88", "the saddle": "O105 1.30 14.49 14.06; Zn112 2.44 12.69 14.46; O113 3.18 13.51 16.00; H114 2.18 14.01 16.50; Hf115 4.59 14.60 16.73; Cl116 6.66 13.84 16.05; Cl117 0.98 14.85 16.98; Cl118 4.46 14.56 19.02; Cl119 4.36 16.76 15.86", "the path's end": "O105 1.27 14.50 14.07; Zn112 2.45 12.66 14.52; O113 3.25 13.51 15.95; H114 1.86 14.02 16.74; Hf115 4.65 14.52 16.68; Cl116 6.75 13.73 16.06; Cl117 0.72 14.59 17.12; Cl118 4.38 14.50 18.98; Cl119 4.40 16.70 15.84"}, "notes_on_the_results": {"doubts": ["The prepared surface is metastable. ", "This path's product lies 0.8 eV above the lowest that was found in r²SCAN+rVV10, so the rise to it is this path's alone, and the step's may be far lower."]}, "run_times": ["search for the lowest product with the learned potential PET-MAD and D3(BJ), 3 runs (119 to 121 atoms): 305 to 665 s each on 16 vCPUs (AMD EPYC, Intel Xeon).", "first guesses at the step's saddles with the learned potential PET-MAD and D3(BJ), 3 runs (119 to 121 atoms): 255 to 556 s each on 16 vCPUs (AMD EPYC, Intel Xeon).", "relaxations with a learned potential, and not DFT, 4 runs (114 to 119 atoms): 23 to 42 s each on one shared H100.", "checks of the proposed structures with the learned potential PET-MAD and D3(BJ), 4 runs (119 to 121 atoms): 36 to 460 s each on 8 vCPUs (AMD EPYC, Intel Xeon).", "r²SCAN+rVV10 relaxation in our DFT code, with the learned potential PET-MAD choosing the steps, 21 runs (112 to 119 atoms): 32 to 161 s each on 16 vCPUs (AMD EPYC, Intel Xeon).", "r²SCAN+rVV10 single point in our DFT code, with a search for lower electronic states, 24 runs (112 to 119 atoms): 43 to 532 s each on 16 vCPUs (AMD EPYC, Intel Xeon, Intel Xeon 6975P-C).", "r²SCAN+rVV10 relaxation of a molecule in our DFT code, with the learned potential PET-MAD choosing the steps, 4 runs (2 to 9 atoms): 12 to 55 s each on 8 vCPUs (AMD EPYC, Intel Xeon).", "r²SCAN+rVV10 single point of a molecule in our DFT code, with a search for lower electronic states, 4 runs (2 to 9 atoms): 15 to 76 s each on 8 vCPUs (AMD EPYC, Intel Xeon).", "search for the step's paths with the learned potential PET-MAD and D3(BJ) (119 atoms): 5,131 s on 16 vCPUs (AMD EPYC).", "searches for saddles and their ends with a learned potential, and not DFT, 3 runs (119 atoms): 19 to 316 s each on one shared H100.", "turning groups about their bonds, with no energies: 2 s on 4 vCPUs (AMD EPYC).", "r²SCAN+rVV10 search for saddles and their ends in our DFT code, with the learned potential PET-MAD choosing the steps (119 atoms): 1,068 s on 16 vCPUs (AMD EPYC).", "relaxations with the learned potential PET-MAD and D3(BJ), 2 runs (117 atoms): 107 to 118 s each on 16 vCPUs (AMD EPYC).", "rev-vdW-DF2 single point in our DFT code, with a search for lower electronic states, 2 runs (114 to 117 atoms): 43 to 77 s each on 16 vCPUs (AMD EPYC).", "RPBE single point in our DFT code, with a search for lower electronic states, 2 runs (114 to 117 atoms): 29 to 49 s each on 16 vCPUs (AMD EPYC, Intel Xeon).", "HSE06-D3(BJ) single point in our DFT code, with a search for lower electronic states (117 atoms): 22 s on one H100.", "ωB97M-V single point in our DFT code, with a search for lower electronic states (117 atoms): 46 s on one H100.", "rev-vdW-DF2 single point of a molecule in our DFT code, with a search for lower electronic states, 2 runs (2 to 5 atoms): 21 to 22 s each on 8 vCPUs (AMD EPYC, Intel Xeon).", "RPBE single point of a molecule in our DFT code, with a search for lower electronic states, 2 runs (2 to 5 atoms): 8 to 13 s each on 8 vCPUs (AMD EPYC, Intel Xeon).", "HSE06-D3(BJ) single point of a molecule in our DFT code, with a search for lower electronic states, 2 runs (2 to 5 atoms): 23 to 24 s each on 8 vCPUs (AMD EPYC, Intel Xeon).", "ωB97M-V single point of a molecule in our DFT code, with a search for lower electronic states, 2 runs (2 to 5 atoms): 49 to 77 s each on 8 vCPUs (AMD EPYC, AMD EPYC 9755).", "HSE06-D3(BJ) single point in our DFT code, with a search for lower electronic states (114 atoms): 367 s on 16 vCPUs (Intel Xeon).", "ωB97M-V single point in our DFT code, with a search for lower electronic states (114 atoms): 452 s on 16 vCPUs (AMD EPYC).", "rev-vdW-DF2 single points on 4 structures in our DFT code, with a search for lower electronic states (119 atoms): 1,592 s on 16 vCPUs (Intel Xeon).", "RPBE single points on 4 structures in our DFT code, with a search for lower electronic states (119 atoms): 159 s on 16 vCPUs (Intel Xeon).", "HSE06-D3(BJ) single points on 4 structures in our DFT code, with a search for lower electronic states (119 atoms): 1,184 s on 16 vCPUs (AMD EPYC).", "a run of our DFT code that needed more memory (119 atoms): 4,266 s on 16 vCPUs (Intel Xeon).", "ωB97M-V single points on 4 structures in our DFT code, with a search for lower electronic states (119 atoms): 3,278 s on 32 vCPUs (AMD EPYC 9755).", "r²SCAN+rVV10 force constants by finite differences in our DFT code, 5 runs (114 to 119 atoms): 192 to 2,100 s each on 16 vCPUs (AMD EPYC, AMD EPYC 9755, Intel Xeon).", "r²SCAN+rVV10 force constants by finite differences in our DFT code, 2 runs (2 to 5 atoms): 45 to 82 s each on 8 vCPUs (AMD EPYC, Intel Xeon)."]}